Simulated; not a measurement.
{"formula": "Fe2HfSn", "space_group": "Fm-3m", "property": "plasma frequency and Fermi velocity", "method": {"name": "r²SCAN", "program": "The DFT code and BoltzTraP2 26.3.1", "known_error": "In our tests on 28 metals, its plasma frequencies missed the measured ones by 13% in the median and were mostly too high, most of all in the magnets Fe and FeSn, at 1.7 and 2.6 times the measured."}, "notes": ["BoltzTraP2 interpolated the bands from 990 irreducible k-points. The sums over the Fermi surface are at 300 K, without spin–orbit coupling, averaged over magnetic domains. The plasma frequency is Drude's, unscreened. All electrons are taken to have one mean free path λ, which isn't calculated. Correlations that make electrons heavier are left out.", "These are the figures of the magnetic order that is given, and can change much with that order.", "The remaining notes are on the crystal's structure and ground state.", "r²SCAN puts the magnetic metals Cr, Fe and Co too low in energy beside many of their compounds, so one that has been made can seem unstable, most of all where that element is among its competing phases. r²SCAN puts grey tin, the reference for Sn, about 0.1 eV per atom too far below white tin, the metal (against the real difference in Mehl et al., arXiv:2010.07168). So a metal's formation energy can be about 0.1 eV too high for each Sn atom, as our fit to measured intermetallics also finds, with a wide scatter. That changes its energy above the hull only where elemental Sn is a competing phase.", "r²SCAN can give a metal moments that are too large, or that the real one lacks, and can choose the wrong order."], "caution": "The crystal's structure or ground state is in some doubt; see the notes after the results.", "structure": {"cell": {"a": 6.3}, "sites": [["Fe", "8c", 0.25, 0.25, 0.25], ["Hf", "4a", 0, 0, 0], ["Sn", "4b", 0.5, 0.5, 0.5]], "relaxed_in": "r²SCAN", "starting_structure": "a calculated one from the Open Quantum Materials Database"}, "values": {"plasma_frequency_eV": 2.57, "rms_fermi_velocity_1e5_m_per_s": 2.68, "resistivity_times_mean_free_path_1e-16_ohm_m2": 22.0}, "ground_state": {"method": "r²SCAN", "program": "dft", "energy_above_hull_meV_per_atom": 111, "magnetic_order": "antiferromagnetic"}, "notes_on_the_results": {"notes": ["On their own k-mesh, these sums have 0.55 states per eV and atom at the Fermi level.", "The remaining notes are on the crystal's structure and ground state.", "In its magnetic order, a distortion strains the crystal by up to 1.2%, which is averaged out in the structure that is given."]}, "run_times": {"this_property": ["r²SCAN single point with band energies, 8 runs (8 atoms, 720 k-points, spin-polarised): from 12 s (bands at 72 k-points) to 32 s (bands at 320 k-points) on 16 vCPUs (AMD EPYC), summing to 3.3 min.", "BoltzTraP2, band interpolation and Boltzmann transport, 4 runs (8 atoms, 12 bands): from 5 s (72 irreducible k-points) to 11 s (990 irreducible k-points) on 4 vCPUs, summing to 30 s.", "Together these used 55 vCPU-minutes."]}}